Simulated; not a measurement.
{"formula": "Sb2O3", "space_group": "Pccn", "property": "lattice thermal conductivity", "of": {"temperature_K": 300}, "method": {"name": "the phonons' Boltzmann equation by relaxation times, with three-phonon and isotope scattering, and wave-like tunnelling between branches, on forces from r²SCAN", "program": "The DFT code and phono3py 4.13, with our own scripts for the force constants", "known_error": "In our tests near 300 K, some in PBEsol, crystals that were too anharmonic for this method or had imaginary modes came out at 0.3 to 4 times the measured value."}, "notes": ["An element's sites are numbered in the order in which the structure lists them.", "The values leave out spin–orbit coupling.", "The remaining notes are on the crystal's structure and ground state.", "The gap in r²SCAN is typically 20 to 30% too narrow, by our tests."], "caution": "Some of these results are doubtful; see the notes after them.", "structure": {"cell": {"a": 5.029, "b": 12.519, "c": 5.438}, "sites": [["Sb", "8e", 0.0465, 0.1274, 0.1786], ["O", "4c", 0.25, 0.25, 0.5247], ["O", "8e", 0.152, 0.0592, 0.8567]], "relaxed_in": "r²SCAN", "starting_structure": "a measured one from the Crystallography Open Database"}, "values": {"conductivity_W_per_m_K": null}, "ground_state": {"method": "r²SCAN", "program": "dft", "energy_above_hull_meV_per_atom": 0, "magnetic_order": "none"}, "notes_on_the_results": {"notes": ["The conductivity isn't settled, since the fitted force constants give imaginary phonons, among them one of 8i cm⁻¹ at Γ, with 77% of its kinetic energy on Sb and 23% on O (13% on O2 and 10% on O1), which may be the fit's error or a real instability.", "With the imaginary modes simply left out, phono3py gives 1.3 W/(m K) at 300 K, as a mean over directions, with principal values from 0.72 to 1.7. That is by relaxation times and tunnelling, and without four-phonon scattering. It may be far off, and counts as no value. In our test in DFT, five real crystals with modes of up to 110i cm⁻¹ came out at 0.3 to 1.9 times their measured conductivities.", "In its harmonic spectrum, by frozen waves, a mode at Γ or on the zone's boundary is too soft, beside the calculation's noise, to be sure of its frequency or that it's real.", "The remaining notes are on the crystal's structure and ground state.", "The crystal's relaxation moved far from the starting structure."]}, "run_times": {"this_property": ["Drawing of randomly displaced supercells: 2 s on 4 vCPUs (Intel Xeon).", "r²SCAN single point, 52 runs: from 10 s (100 atoms, 2 k-points) to 33 s (100 atoms, 2×2×2 k-mesh) on 16 vCPUs (AMD EPYC), summing to 13 min.", "r²SCAN single point, 22 runs: from 19 s (60 atoms, 4 k-points) to 28 s (80 atoms, 2 k-points) on 4 vCPUs (AMD EPYC), summing to 8.4 min.", "r²SCAN DFPT permittivity and Born charges with their ground state (20 atoms, 48 k-points, further k-points of its own for the field's response): 30 s on 16 vCPUs (AMD EPYC).", "phono3py, harmonic phonons, after a fit of force constants to given forces (20 atoms, 243 q-points): 51 s on 16 vCPUs (Intel Xeon).", "phono3py, phonon Boltzmann transport by relaxation times with three-phonon scattering, after a fit of force constants to given forces (20 atoms, 243 q-points): 93 s on 16 vCPUs (Intel Xeon).", "Together these used 4.7 vCPU-hours."]}}